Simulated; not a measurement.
{"formula": "TlBSe3", "space_group": "Cc", "property": "dielectric response", "method": {"name": "r²SCAN perturbation theory, at 0 K", "program": "dft", "known_error": "In our tests against measurements, in r²SCAN, electronic permittivities of main-group and closed-shell compounds were typically 4% too high (65 crystals), and static ones from 20 to 40 were 16% off (20, mostly measured at room temperature)."}, "notes": ["In our tests on crystals that have gaps under 1.5 eV and no Pb or Bi, the electronic permittivity was up to 40% off.", "The indices and the reflectance, at normal incidence, hold well below the gap and above the vibrations, and the polarisability is by Clausius and Mossotti's relation. A single permittivity is a mean over directions, and the single index and the reflectance follow from the mean electronic permittivity. The principal indices are listed lowest first, and the birefringence is their spread.", "Tensors have x along a and y in the plane of a and b, and a Born tensor is that of the atom at its site's listed position, with a row for each direction of the field. An element's sites are numbered in the structure's order.", "The listed frequencies are harmonic, at Γ and transverse, with each degenerate set given once. Stability away from Γ wasn't calculated.", "The static permittivity is for a cell that keeps its shape, so it leaves out any part from a piezoelectric strain.", "The values leave out spin–orbit coupling."], "caution": "The crystal's structure or ground state is in some doubt; see the notes after the results.", "values": {"static_permittivity": 21.0, "electronic_permittivity": 7.19, "ionic_permittivity": 13.8, "refractive_index": 2.68, "principal_refractive_indices": [2.547, 2.612, 2.876], "birefringence": 0.329, "reflectance_below_the_gap": 0.209, "electronic_polarisability_Å3_per_formula_unit": 20.2, "static_permittivity_tensor": [[19.6, 0, 1.7], [0, 28.4, 0], [1.7, 0, 14.8]], "electronic_permittivity_tensor": [[6.61, 0, -0.45], [0, 6.82, 0], [-0.45, 0, 8.15]], "born_charges_e": [{"site": "Tl", "mean": 2.21, "tensor": [[2.24, 0.01, 0.16], [-0.1, 2.37, 0.09], [0.17, 0, 2.01]]}, {"site": "B", "mean": 1.18, "tensor": [[1.35, 0.15, -0.23], [0.07, 0.65, 0.11], [-0.55, 0.29, 1.53]]}, {"site": "Se1", "mean": -1.61, "tensor": [[-1.35, -0.17, 0.17], [-0.23, -1.27, 0.07], [0.28, -0.01, -2.19]]}, {"site": "Se2", "mean": -0.84, "tensor": [[-1.0, -0.25, -0.47], [-0.01, -0.72, 0.56], [-0.14, 0.49, -0.81]]}, {"site": "Se3", "mean": -0.94, "tensor": [[-1.24, 0.04, 0.36], [-0.03, -1.02, 0.1], [0.24, 0.22, -0.54]]}], "infrared_active_frequencies_cm-1": [26, 29, 30, 38, 38, 41, 47, 76, 79, 97, 128, 137, 141, 144, 151, 185, 202, 227, 232, 263, 274, 545, 552, 565, 579, 642, 660], "permittivity_that_each_adds": [4.19, 1.87, 0.28, 4.16, 0.24, 0.76, 1.61, 0.07, 0.13, 0.1, 0.03, 0.07, 0.01, 0.02, 0.0, 0.0, 0.0, 0.0, 0.0, 0.01, 0.0, 0.0, 0.0, 0.15, 0.02, 0.05, 0.0], "other_optical_frequencies_cm-1": [], "highest_polar_longitudinal_frequency_cm-1": 660}, "structure": {"cell": {"a": 7.366, "b": 12.324, "c": 6.207, "beta": 116.77}, "sites": [["Tl", "4a", 0, 0.169, 0], ["B", "4a", 0.0341, 0.4774, 0.5981], ["Se", "4a", 0.208, 0.4481, 0.9583], ["Se", "4a", 0.2748, 0.066, 0.5415], ["Se", "4a", 0.4214, 0.1643, 0.9096]], "relaxed_in": "r²SCAN", "starting_structure": "a measured one from the Crystallography Open Database"}, "ground_state": {"method": "r²SCAN", "program": "dft", "energy_above_hull_meV_per_atom": 5, "magnetic_order": "none"}, "notes_on_the_results": {"notes": ["Of the 13.8 that the ions add to the mean permittivity, 4.19 comes from the vibration at 26 cm⁻¹ (kinetic energy 74% Tl and 24% Se), 4.16 from that at 38 cm⁻¹ (54% Tl and 44% Se) and 1.87 from that at 29 cm⁻¹ (61% Tl and 39% Se). The polar vibrations' mean frequency, weighted by what each adds and taken over inverse squares, is 33 cm⁻¹.", "The lowest optical vibration's kinetic energy is 74% Tl and 24% Se, and the highest one's 98% B.", "The remaining notes are on the crystal's structure and ground state.", "An estimate puts this formula's other structure higher. It rests on a stored DFT result in the DFT code's r²SCAN+rVV10, shifted by a fit to the scale of the DFT code's r²SCAN. Only the shift depends on a structure that a learned potential relaxed.", "Without spin–orbit coupling, a narrow gap in r²SCAN of a compound of Sb, Te, Hg or Tl can be too wide as well as too narrow."]}, "run_times": {"this_property": ["r²SCAN DFPT Γ-point phonons, permittivity and Born charges with their ground state (10 atoms, 60 k-points, further k-points of its own for the field's response): 66 s on 16 vCPUs (AMD EPYC).", "r²SCAN DFPT Γ-point phonons with their ground state (10 atoms, 252 k-points): 75 s on 16 vCPUs (AMD EPYC).", "Together these used 38 vCPU-minutes."]}}